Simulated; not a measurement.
{"formula": "KPaTe2", "space_group": "R-3m", "property": "magnetic ground state among collinear orders", "method": {"name": "r²SCAN+rVV10", "program": "dft", "known_error": "On compounds of Ce, Yb and the actinides in our tests, it told rightly whether a magnet has a net moment or is an antiferromagnet in 29 of 41, and gave moments to 30 of 43 that have no magnetic order. Its competing phases and elements may have used any of our builds. Put on one zero, their energies agreed within 0.13 meV per atom in nine of ten, but about one magnetic run in fifty ended in another state."}, "notes": ["The moments are spins alone, and a site's is that within a sphere whose radius is about 0.4 of its atom's shortest bond.", "The values with spin–orbit coupling rest on a further run, with no atom moved and the spins started along c. All the others leave it out.", "Few compounds of Pa have been made, so a missing competing phase is likelier than usual.", "A partly filled 5f shell has several states in r²SCAN, and a calculation can end in one that is up to 0.1 eV per atom above the lowest, with another gap and another ranking of the magnetic orders. In our tests, r²SCAN's volumes for metals with moments on uranium, plutonium or americium ran from 6% too small to 15% too large.", "DFT can miss strong correlation in the 5f bands of protactinium, so the real states at the Fermi level may be quite different.", "r²SCAN+rVV10 can give a metal moments that are too large, or that the real one lacks, and can choose the wrong order."], "caution": "Some of these results are doubtful; see the notes after them.", "values": {"magnetic_order": "antiferromagnetic", "kind_of_order_is_decided_in_this_method": false, "net_moment_μB_per_formula_unit": 0.0, "site_moments_μB": {"Pa": [1.49, -1.49], "Te": [0.04, -0.04]}, "with_spin_orbit": {"sizes_of_spin_moments_μB": {"Pa": 1.38}}, "without_it_on_the_same_k_points": {"sizes_of_spin_moments_μB": {"Pa": 1.49}}, "list_of_orders": [{"order": "the ground state's order (spins opposed in none of the Pa–Pa pairs at 4.37 Å and all at 8.72 Å)", "energy_meV_per_magnetic_atom": -3.3}, {"order": "parallel spins", "energy_meV_per_magnetic_atom": 0}, {"order": "spins opposed in half of the Pa–Pa pairs at 4.37 Å and half at 8.72 Å", "energy_meV_per_magnetic_atom": 87}, {"order": "spins opposed in all of the Pa–Pa pairs at 4.37 Å and all at 8.72 Å", "energy_meV_per_magnetic_atom": 118}]}, "structure": {"cell": {"a": 4.411, "c": 25.078}, "sites": [["K", "3a", 0, 0, 0], ["Pa", "3b", 0, 0, 0.5], ["Te", "6c", 0, 0, 0.2402]], "relaxed_in": "r²SCAN+rVV10", "starting_structure": "a calculated one from the Open Quantum Materials Database"}, "ground_state": {"method": "r²SCAN+rVV10", "program": "dft", "energy_above_hull_meV_per_atom": 17}, "notes_on_the_results": {"notes": ["By their coarse meshes of k-points, the list's energies can be several meV off.", "The moments on protactinium are the spins alone, without the orbital moment, which opposes the spin and is usually as large or larger. The real moments on protactinium, and their order, may be quite different, and in many such metals they vanish.", "The magnetic order is undecided, since the lowest states are too close to rank with confidence. One of them has a net moment of 2.0 μB per formula unit, and the values are for another. Spins are parallel out to 7.64 Å, and opposed in all of the Pa–Pa pairs at 8.74 Å and in none at 8.82 Å. The spins form alternating (001) layers, 8.4 Å apart.", "This is the lowest state found from 16 collinear starts. The list's distances and energies, per Pa, are from rougher runs with fewer k-points, on one structure close to the final one. With the two compared states relaxed and with the full k-points, this state lies 2.7 meV per Pa below parallel spins. The list leaves out further states, from +119 up.", "The starting structure's symmetry leaves electrons in a partly filled degenerate level, so strains that split it were tried too, and led to this state. Parallel spins weren't found with the same distortion, so the small difference between the two may hold more than a coupling of the spins.", "Spin–orbit coupling, which the search of orders leaves out, splits an f shell's levels by itself, so the real crystal may gain nothing by distorting.", "A distortion to a lower symmetry strains the crystal by up to 2.2%, which is averaged out in the structure that is given.", "Spin–orbit coupling takes the ground state's density of states at the Fermi level from 0.39 to 0.49 per eV per atom."]}}